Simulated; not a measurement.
{"formula": "Ba2InSn6", "space_group": "P-3m1", "property": "electric field gradients and quadrupole couplings", "method": {"name": "r²SCAN", "program": "dft", "known_error": "In our tests on 74 crystals, 83 quadrupole couplings of various elements lay typically 10% from the measured ones, and within 25% four times in five, though small ones can be far off."}, "notes": ["The gradients are for atoms at rest. Vzz is the tensor's principal value of largest size. A coupling is the size of eQVzz/h, for the isotope's tabulated quadrupole moment Q (Stone, IAEA, INDC(NDS)-0833, 2021).", "Spin–orbit coupling is left out, which can move the gradients at and beside In and Sn. In our tests it moved some heavy elements' by next to nothing, and Bi's in Bi₂Se₃ by over half.", "The remaining notes are on the crystal's structure and ground state.", "r²SCAN puts grey tin, the reference for Sn, about 0.1 eV per atom too far below white tin, the metal (against the real difference in Mehl et al., arXiv:2010.07168). So a metal's formation energy can be about 0.1 eV too high for each Sn atom, as our fit to measured intermetallics also finds, with a wide scatter. That changes its energy above the hull only where elemental Sn is a competing phase."], "caution": "Some of these results are doubtful; see the notes after them.", "structure": {"cell": {"a": 7.116, "c": 6.388}, "sites": [["Ba", "2d", "1/3", "2/3", 0.1516], ["In", "1a", 0, 0, 0], ["Sn", "6i", 0.1845, 0.8155, 0.6582]], "relaxed_in": "r²SCAN", "starting_structure": "a calculated one from the Alexandria database"}, "values": {"sites": {"Ba": {"Vzz_1e21_V_per_m2": -2.86, "asymmetry": 0.0, "isotope": "137Ba", "quadrupole_coupling_size_MHz": 16.3, "highest_NQR_line_MHz": 8.16}, "In": {"Vzz_1e21_V_per_m2": -3.99, "asymmetry": 0.0, "Vzz_axis": "along c", "isotope": "115In", "quadrupole_coupling_size_MHz": 74.4, "highest_NQR_line_MHz": 12.4}, "Sn": {"Vzz_1e21_V_per_m2": 10.1, "asymmetry": 0.5}}}, "ground_state": {"method": "r²SCAN", "program": "dft", "energy_above_hull_meV_per_atom": 46, "magnetic_order": "none"}, "notes_on_the_results": {"notes": ["At In, a coarser mesh of k-points changes the gradient by 5%.", "By Löwdin's projections, In's p orbital along the axis of Vzz holds 0.65 electrons, and the two across it 0.63 each on average. These counts move charge from anions to cations, so they compare only between sites with like neighbours, and to about 0.03 electron. In our tests an imbalance of under 0.2 electron followed the gradient poorly.", "At Ba and Sn, a coarser mesh of k-points may change the gradient by up to a quarter, or by 0.04 × 10²¹ V/m² where it is small."]}, "run_times": {"this_property": ["r²SCAN single point with electric field gradients, 2 runs (9 atoms): 12 s (810 k-points) and 19 s (1,440 k-points) on 16 vCPUs (AMD EPYC).", "r²SCAN single point (9 atoms, 384 k-points): 28 s on 4 vCPUs (AMD EPYC).", "Together these used 10 vCPU-minutes."]}}